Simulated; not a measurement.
{"formula": "Sc10Ge4N3", "space_group": "I4/mmm", "property": "optical response and colour of a metal", "method": {"name": "r²SCAN", "program": "dft", "known_error": "In our tests on 21 metals, its reflectance near 633 nm missed the measured one by 4 percentage points in the median, but by 19 to 28 in copper, TiN and AuAl₂, and in an earlier test by 38 in VN."}, "notes": ["The spectrum is that of independent particles, without local fields or spin–orbit coupling. The free electrons' damping isn't calculated, but taken as 0.1 eV. The transitions between bands are smeared by 0.1 eV, and their lifetimes, which would smooth peaks and dips, are left out.", "A reflectance is a flat surface's at normal incidence, and the colour is that of its mirror reflection in daylight. They and ε are means over polarisations. The film is free-standing and has that mean ε, and the sunlight is AM1.5G. The sphere is far smaller than the wavelength, and a value for a range is a mean over photon energy. The dip is the lowest clear local minimum from 390 to 750 nm, and its place is only rough.", "The lowest plasmon is taken as the first energy at which ε₁ rises through zero with an ε₂ under 2, or under 5 if that zero is sharp. The strongest peak of energy loss can lie far higher. Over 8 eV ε₁ often grazes zero, so the plasmon can be many eV wide, and another zero could have counted. Its energy hasn't been tested against measurement."], "structure": {"cell": {"a": 4.313, "c": 31.459}, "sites": [["Sc", "4c", 0, 0.5, 0], ["Sc", "4e", 0, 0, 0.0693], ["Sc", "4e", 0, 0, 0.2113], ["Sc", "8g", 0, 0.5, 0.1385], ["Ge", "4e", 0, 0, 0.2998], ["Ge", "4e", 0, 0, 0.4313], ["N", "2a", 0, 0, 0], ["N", "4e", 0, 0, 0.1392]], "relaxed_in": "r²SCAN", "starting_structure": "a guess, made by putting other elements into a known structure and scaling its cell"}, "values": {"unscreened_plasma_energy_of_free_electrons_eV": 2.73, "least_unscreened_plasma_energy_over_polarisations_eV": 1.96, "polarisation_of_plasmon_and_onset": "across c", "lowest_plasmon_eV": 15.38, "interband_onset_eV": null, "reflectance_percent": {"450 nm": 39, "550 nm": 38, "633 nm": 36, "650 nm": 34}, "permittivity_at_633_nm": {"ε1": 6.9, "ε2": 9.8}, "dip_in_reflectance": {"wavelength_nm": 670, "reflectance_percent": 32}, "interband_ε2": {"0.5 eV": 35, "0.75 eV": 20, "1 eV": 24, "1.25 eV": 25, "1.5 eV": 14, "2 eV": 11, "3 eV": 11, "5 eV": 9.5}, "colour_CIELAB": {"L*": 69, "a*": -1, "b*": -1, "C*": 1}, "sunlight_absorbed_by_an_opaque_piece_percent": 53, "daylight_through_a_10_nm_film_percent": 37, "width_of_hyperbolic_range_eV": 0.0, "absorption_of_a_small_sphere_in_water_um2_per_um3": {"400 to 700 nm": 15, "700 to 1350 nm": 8.6}, "mean_interband_ε2_from_800_to_2500_nm": 22}, "ground_state": {"method": "r²SCAN", "program": "dft", "energy_above_hull_meV_per_atom": 90, "magnetic_order": "none"}, "notes_on_the_results": {"notes": ["The free electrons' plasma energy is 2.73 eV (3.0 across c and 2.0 along c). The plasmon is given for light polarised across c, where the crystal conducts best. That polarisation's ε₁ first rises through zero at 0.66 eV, but with an ε₂ of 25 that is too damped to count as a plasmon. The lowest zero that is sharp, or has little loss, is the plasmon at 15.38 eV.", "Up to 8 eV, the mean ε₂ of the transitions between bands has local peaks of 27 at 1.2 eV and 14 at 3.5 eV. For light polarised across c, the ε₂ of the transitions between bands is already over 1 at 0.3 eV, the lowest energy that is looked at, so no onset is given. A clear window, in which it stays under 1 just above the plasmon, is looked for only where the plasmon lies under 5 eV.", "At 633 nm, depending on the polarisation, it reflects 37% across c and 34% along c, a contrast of 3 points.", "Between 0.5 and 5 eV, a small sphere of it in water absorbs with its most prominent peak at 1.71 eV, where its cross-section for each volume is 16 μm² per μm³ and ε is 1.6 + 7.8i for the polarisation that absorbs most. By 5 eV that cross-section has risen further, to 50. The sphere's plasmon needs ε₁ near −3.5 and a small ε₂.", "From 3.99 eV to 5.20 eV, ε₁ is negative for one polarisation and positive for another, and that is the widest of several such stretches. But to count as hyperbolic it has to be larger in size than ε₂ in both, and no such range is 0.05 eV wide. Within that stretch it comes nearest at 4.16 eV, where ε is −1.1 + 11i across c and 1.9 + 9.2i along c."]}, "run_times": {"this_property": ["r²SCAN single point with independent-particle optics (17 atoms, 200 k-points, 137 empty bands): 42 min on 4 vCPUs (AMD EPYC)."]}}